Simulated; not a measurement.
{"fragment": "chain-C6", "formula": "C6", "abbreviations": {"chain-C6": "a chain of bare carbon atoms, C6"}, "face": "Al₃Ti(110)", "about": "Part of a survey of atoms and small clusters of C, B, Si and P, some with N or O, which a precursor or co-reactant might leave in the thermal atomic layer deposition of Al3Ti on itself. The slab was cut from the crystal at rev-vdW-DF2's lattice (a = 3.833, c = 8.610 Å), and is 8.1 Å thick, with its lowest 57% of atoms held and Al outermost. In rev-vdW-DF2 it had the lowest surface energy of 23 endings of 9 low-index faces that aren't polar, each in its smallest cell, at chemical potentials midway between those of the film's equilibria with its two neighbouring solids. In rev-vdW-DF2's tests of this slab with Cl, CO and an adatom, a finer k-mesh than the energies' moved an energy of adsorption by up to 0.03 eV (1.9%), a wider cell (where the site was the same) by 0.007 eV (0.5%), and more held layers by 0.07 eV (4.5%), where the percentages are of those energies' mean size.", "method": "Plane-wave PAW DFT. rev-vdW-DF2 made the structures and vibrations, from starts that learned potentials proposed, and r²SCAN+rVV10, optB88-vdW and RPBE are single points on those structures. optB88-vdW is close kin to rev-vdW-DF2, so their agreement shows little, and RPBE has no dispersion, so it binds large fragments too weakly. A star marks what is adsorbed. Each fragment is alone in its cell on a clean face, where a film that grows is crowded and rough. Energies are electronic, with no zero-point energy unless they say so. The slab is Al66Ti18, with its lowest 48 atoms held, in a cell of 1.40 nm² by 22.5 Å, with a dipole correction. Its k-mesh is 2×2 shifted for structures and 3×3 shifted for energies, which are extrapolated from a Gaussian smearing of 0.2 eV. Each energy had a search for lower electronic states. rev-vdW-DF2's also tested for a magnet, and the other methods have spin only where it found one. Free molecules and solids were relaxed in rev-vdW-DF2 too, in cells and meshes of their own, and each method has one cutoff for them and the slab. Atoms count as bonded within 1.22 times the sum of their covalent radii plus 0.1 Å, and hollows of different stacking aren't told apart. Wavenumbers are with the slab held still, so by the reduced mass the stretch of a bond to one of its atoms is too low, by up to about half where that atom is much the lighter.", "search": "The learned potential PET-MAD relaxed 112 starts, which were made by docking it at random sites. It then tried 96 changes to the lowest. Another learned potential relaxed 144 more starts. DFT relaxed 3 of the proposed structures.", "known_errors": ["Against 9 binding energies of H, O and small molecules on Ru, Rh and Ir, derived from measurements, the mean absolute error was 0.33 eV (29% of the mean size) in rev-vdW-DF2, 0.49 (43%) in r²SCAN+rVV10, 0.33 (29%) in optB88-vdW and 0.29 (25%) in RPBE. In rev-vdW-DF2, all of them were too strong. RPBE's error is mostly that of NH₃ and two alkanes, which it binds too weakly or not at all. In rev-vdW-DF2, 7 differences between them of over 0.2 eV (0.61 on average) were 25% off, and 100% had the right sign. So rev-vdW-DF2 missed our pass mark (0.2 eV and 25%, with differences under 50% off and 85% right in sign). Trends between faces are barely tested. No measured case had a halogen, a precursor or a large ligand, or was on Mo or a compound.", "No measured case had B, Si, P, a bare cluster or a C–C scission, and the error in an energy of formation grows with each atom.", "A random 75 early fragments were searched again, about three times as hard and from another seed. In rev-vdW-DF2 that found a state over 0.1 eV lower (3% of a mean formation energy) in 6 of them, by at most 0.8 eV. The larger ones among them had had about 50 to 65 starts on PET-MAD, where later ones have 112."], "first_starts_that_became_something_else_on_PET-MAD": {"ring-C6*": 1, "cyclo[C(CC)CCC]*": 1, "cyclo[C(C)CCCC]*": 1, "cyclo[C(CCC)CC]*": 1}, "formation_energy_eV": {"reaction": "6 CH4(g) → chain-C6* + 12 H2(g)", "rev-vdW-DF2": 10.11, "r²SCAN+rVV10": 11.27, "optB88-vdW": 9.92, "RPBE": 12.09, "range": "2.17 eV, 20% of their mean size (1.35 eV without RPBE)", "signs": "agree"}, "formation_energy_per_atom_eV": {"rev-vdW-DF2": 1.68, "r²SCAN+rVV10": 1.88, "optB88-vdW": 1.65, "RPBE": 2.01}, "in_rev-vdW-DF2": {"bonded": "C to 2 Al and 1 Ti (×4); C to 1 Al and 1 Ti (×2)", "bonds_to_the_slab_Å": {"C1–Al(s)": [1.93, 2.09], "C1–Ti(s)": [2.42], "C2–Al(s)": [2.27], "C2–Ti(s)": [2.28], "C3–Al(s)": [2.08, 2.17], "C3–Ti(s)": [2.6], "C4–Al(s)": [2.08, 2.17], "C4–Ti(s)": [2.6], "C5–Al(s)": [2.27], "C5–Ti(s)": [2.28], "C6–Al(s)": [1.93, 2.09], "C6–Ti(s)": [2.42]}, "own_bonds_Å": {"C1–C2": 1.3, "C2–C3": 1.38, "C3–C4": 1.54, "C4–C5": 1.38, "C5–C6": 1.3}, "bader_charge_e": -5.11, "bader_charges_e": {"C1": -1.1, "C2": -0.61, "C3": -0.85, "C4": -0.85, "C5": -0.61, "C6": -1.09}, "work_function_eV": {"clean": 4.3, "with_it": 4.21}, "d_band_centre_of_the_bonded_atoms_when_clean_eV": 1.23, "largest_move_of_a_slab_atom_Å": 0.58, "wavenumbers_cm-1": "217 240 274 281 289 328 369 371 405 463 467 527 541 792 1086 1155 1753 1757", "poses_and_their_eV_above_it_on_the_structures_mesh": [["C to 2 Al and 1 Ti (×4); C to 1 Al and 1 Ti (×2)", 0.0], ["C to 2 Al and 1 Ti (×4); C to 1 Al and 1 Ti (×2)", 0.07], ["C to 2 Al and 1 Ti; C to 1 Al and 1 Ti (×3); C to 3 Al; C to 3 Al and 1 Ti", 0.12]], "structure_Å": "C1 0.00 0.00 0.87; C2 -1.05 0.77 0.87; C3 -2.08 1.62 0.54; C4 -3.52 1.07 0.54; C5 -4.56 1.92 0.86; C6 -5.60 2.69 0.87; Ti(s) -0.14 1.29 -1.16; Al(s) -1.43 -1.36 0.17; Al(s) 1.47 -0.97 0.07; Al(s) -2.80 1.34 -1.48; Al(s) -1.50 3.57 0.12; Ti(s) -5.46 1.40 -1.16; Al(s) -4.10 -0.88 0.12; Al(s) -4.17 4.05 0.17; Al(s) -7.07 3.66 0.07"}, "run_times": ["a search for a fragment's poses with the learned potential PET-MAD (90 atoms): 662 s on 16 vCPUs (AMD EPYC).", "relaxations with a learned potential, and not DFT (90 atoms): 19 s on one shared H100.", "rev-vdW-DF2 relaxation of a slab, 4 runs (84 to 90 atoms): 22 to 104 s each on 16 vCPUs (AMD EPYC, Intel Xeon).", "rev-vdW-DF2 single point on a slab, with a search for lower electronic states, 3 runs (84 to 90 atoms): 23 to 375 s each on 16 vCPUs (AMD EPYC, Intel Xeon).", "r²SCAN+rVV10 single point on a slab, with a search for lower electronic states, 2 runs (84 to 90 atoms): 88 to 110 s each on 16 vCPUs (AMD EPYC).", "optB88-vdW single point on a slab, with a search for lower electronic states, 2 runs (84 to 90 atoms): 40 to 43 s each on 16 vCPUs (AMD EPYC).", "RPBE single point on a slab, with a search for lower electronic states, 2 runs (84 to 90 atoms): 31 to 75 s each on 16 vCPUs (AMD EPYC, Intel Xeon).", "rev-vdW-DF2 force constants of an adsorbate by finite differences in the DFT code (90 atoms): 922 s on 16 vCPUs (Intel Xeon)."]}